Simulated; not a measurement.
{"material": "A free film of monoclinic (P2₁/c) ZrO2 with (100) faces, 6 layers of cations thick, at its crystal's own lattice, with 1 × (O replaced by 2 F) on each face of the cell", "series": ["A free film of monoclinic (P2₁/c) ZrO2 with (100) faces, 6 layers of cations thick, at its crystal's own lattice, with both faces ended alike. What changes is the ending.", "A free film of ZrO2 with faces that come from the fluorite cube's {100}, 6 layers of cations thick, at its crystal's own lattice, with 1 × (O replaced by 2 F) on each face of the cell. What changes is the phase and its face.", "A free film of a compound in the phase monoclinic (P2₁/c) with (100) faces, 6 layers of cations thick, at its crystal's own lattice, with 1 × (O replaced by 2 F) on each face of the cell. What changes is the compound.", "A free film of monoclinic (P2₁/c) ZrO2 with (100) faces, 6 layers of cations thick, at its crystal's own lattice, with n × (O replaced by 2 F) on each face of the cell. What changes is the number n."], "method": "Plane-wave PAW DFT in VASP 6.6.1, with static nuclei and a 600 eV cutoff, on a neutral periodic film of Zr12O22F4 with 14 Å of vacuum and a dipole correction. It was cut from the crystal's r²SCAN+rVV10 structure (indexed on a cell of 5.130, 5.234 and 5.291 Å at 90.0°, 99.1° and 90.0°), with a face of 5.234 × 5.291 Å at 90.0°. Energies are on a 2×2 k-mesh that is shifted off Γ. Levels are on a 2×2 one with Γ, which can miss a band's edge, and so are HSE06's energies, as differences from r²SCAN+rVV10's. One-shot HSE06 is HSE06's energy and levels on r²SCAN+rVV10's orbitals, without self-consistency. There is no vibrational energy, substrate or electrode. The learned potential PET-MAD, with an electrostatic term of ours, relaxed 429 arrangements of a face on 1 cut of the crystal, with the inside held, and then 41 whole films. It also relaxed 4 starts made from the forms that like films take at another thickness or strain, in a smaller cell or in a like compound. With steps from PET-MAD, r²SCAN+rVV10 relaxed 3 structures, and this is the lowest that keeps the phase. The others ended +0.03 and +0.06 eV from it. No larger cell was searched, and no other phase unless this film or a like one fell into it. Every atom was free, with no symmetry. The other functionals' values are single points on that structure and on its crystal's. By our own marks, a film keeps its phase if at most a twentieth of its middle layers' bonds break, as few are new, and as vectors they lie within 0.42 Å of the crystal's on average. A bond that moves by over 1.2 Å counts as broken.", "known_errors": ["We have no measured energy for this sort of ending.", "The crystals' ionisation energies in HSE06, one-shot or self-consistent, against 9 from photoemission on oxides and GaN: 7% off on average (our mark is 10%), and 3 are too large in size; the changes between them are 71% off (mark 50%), and 24 of 27 go the right way. This missed our marks.", "A search with twice the effort, from another seed, found a lower form, by over 0.02 J/m², in 3 of 34 films with an ending or moved ions that keep their phase. The largest gain was 0.09 J/m², or 8% of their mean surface energy.", "The records give the forms so found, but a film with no such start may have missed as much.", "In PBEsol, Quantum ESPRESSO's energies for each area differ from VASP's by 1.1% on average, in 82 of our bare films.", "On average over the 319 of our bare ZrO2 films that had both, one-shot HSE06 differs from self-consistent HSE06 by 0.2% in the energy for each area, +0.05 eV (+0.6%) in the ionisation energy and +0.12 eV (+2.4%) in the gap."], "thickness_at_the_crystal's_density_nm": 1.52, "r²SCAN+rVV10_phase": "Of the 40 bonds that its middle has as cut, it has broken 0, and it has made 0 new. As vectors they lie 0.02 Å from the crystal's. The coordination there is 6.7. So it keeps its phase.", "energies": {"about": "The film's energy over that of its crystal and the gases, for the area of its two faces, so it's their mean. The cell takes up 4 HF and gives off 2 H2O, as free molecules at 0 K.", "surface_energy_J_per_m2": {"r²SCAN+rVV10": 0.493, "r²SCAN": 0.308, "PBEsol": 0.33, "LDA": 0.418, "one-shot HSE06": 0.304, "HSE06": 0.299, "spread_as_percent_of_the_main_value": 39}, "the_compound's_usual_phase": "monoclinic (P2₁/c)", "the_film's_energy_over_that_phase's_crystal_and_the_gases_meV_per_cation": {"r²SCAN+rVV10": 141.9, "r²SCAN": 88.8, "PBEsol": 95.1, "LDA": 120.5, "one-shot HSE06": 87.5, "HSE06": 86.2}, "coverage": "3.61 × (O replaced by 2 F) per nm²", "energy_of_the_change_from_the_bare_film_eV": {"for": "each (O replaced by 2 F)", "r²SCAN+rVV10": -2.521, "r²SCAN": -2.459, "PBEsol": -2.19, "LDA": -2.419, "one-shot HSE06": -2.286, "HSE06": -2.29, "methods_agree_on_the_sign": "yes"}}, "r²SCAN+rVV10_stress": {"about": "The film's stress beyond its crystal's, as the mean of its two faces. It's positive where a face would shrink, and x is along the cell's first axis.", "surface_stress_N_per_m": {"xx": 0.64, "yy": 0.55, "xy": 0.22}}, "levels_eV": {"the_top's_vacuum_over_the_bottom's": {"r²SCAN+rVV10": 0.01, "r²SCAN": 0.01, "PBEsol": 0.01, "LDA": 0.01, "HSE06": 0.01}, "about_the_edges": "Against the vacuum beside each face. The film's own edges are its last filled and first empty levels, wherever in the film they lie. The crystal's edges are those of the bulk, placed by the mean potential at the middle layers' cations, so they leave out surface states and confinement.", "the_film's_own_edges": {"r²SCAN+rVV10": {"top": {"ionisation_energy": 9.0, "electron_affinity": 4.71}, "bottom": {"ionisation_energy": 8.99, "electron_affinity": 4.69}, "gap": 4.3}, "one-shot HSE06": {"top": {"ionisation_energy": 9.74, "electron_affinity": 4.26}, "bottom": {"ionisation_energy": 9.72, "electron_affinity": 4.24}, "gap": 5.48}, "HSE06": {"top": {"ionisation_energy": 9.82, "electron_affinity": 4.44}, "bottom": {"ionisation_energy": 9.81, "electron_affinity": 4.42}, "gap": 5.38}}, "the_crystal's_edges": {"r²SCAN+rVV10": {"top": {"ionisation_energy": 8.97, "electron_affinity": 4.82}, "bottom": {"ionisation_energy": 8.95, "electron_affinity": 4.81}, "gap": 4.14}, "one-shot HSE06": {"top": {"ionisation_energy": 9.7, "electron_affinity": 4.39}, "bottom": {"ionisation_energy": 9.69, "electron_affinity": 4.37}, "gap": 5.32}, "HSE06": {"top": {"ionisation_energy": 9.78, "electron_affinity": 4.56}, "bottom": {"ionisation_energy": 9.76, "electron_affinity": 4.54}, "gap": 5.22}}, "change_in_the_crystal's_ionisation_energy_from_the_bare_film_as_the_faces'_mean": {"r²SCAN+rVV10": 1.18, "one-shot HSE06": 1.18, "HSE06": 1.25, "methods_agree_on_the_sign": "yes"}}, "r²SCAN+rVV10_structure": {"about": "Coordinations are Hoppe's effective ones, with their weighted bond lengths. An anion's charge is Bader's, with its hydrogens'. A face's anions are those down to 1.2 Å under its outer layer of cations.", "space_group_within_0.05_A": "P-1", "its_cut_leaves_two_like_faces": true, "the_crystal": {"coordination": 6.7, "bond_A": 2.143, "bader_charge_e": 2.67, "anions": ["4 O on 3 cations at 2.10 Å, -1.31 e", "4 O on 4 cations at 2.21 Å, -1.36 e"]}, "layers_of_cations_from_the_top": {"coordination": [5.6, 6.7, 6.7, 6.7, 6.7, 5.6], "bond_A": [2.085, 2.142, 2.143, 2.143, 2.142, 2.085], "bader_charge_e": [2.67, 2.67, 2.67, 2.67, 2.67, 2.67]}, "spacings_between_them_A": [2.284, 2.804, 2.258, 2.804, 2.285], "their_changes_from_the_crystal's_percent": [0.9, 0.1, -0.2, 0.1, 1.0], "each_face's_anions_and_any_foreign_ones_inside": {"top": ["1 F on 1 cation at 1.91 Å, -0.68 e", "1 F on 2 cations at 2.11 Å, -0.75 e", "1 O on 2 cations at 1.96 Å, -1.18 e", "2 O on 4 cations at 2.22 Å, -1.37 e"], "bottom": ["1 F on 1 cation at 1.91 Å, -0.68 e", "1 F on 2 cations at 2.11 Å, -0.75 e", "1 O on 2 cations at 1.96 Å, -1.19 e", "2 O on 4 cations at 2.22 Å, -1.37 e"]}, "cell_A": [[5.234, 0.0, 0.0], [0.0, 5.291, 0.0], [0.0, 0.0, 29.7]], "fractional_positions": {"F": "0.3361 0.1656 0.7635; 0.8447 0.0440 0.7449; 0.1522 0.2543 0.2551; 0.6601 0.1397 0.2365", "O": "0.7227 0.5446 0.7430; 0.2536 0.5009 0.6827; 0.2576 0.0002 0.6781; 0.7407 0.9856 0.6638; 0.7673 0.4905 0.6579; 0.3409 0.3991 0.5984; 0.1541 0.8931 0.5974; 0.8411 0.2449 0.5726; 0.6529 0.7505 0.5724; 0.2579 0.1604 0.5092; 0.2408 0.6610 0.5086; 0.7572 0.6373 0.4914; 0.7401 0.1377 0.4907; 0.3451 0.5478 0.4276; 0.1570 0.0534 0.4274; 0.8439 0.4052 0.4026; 0.6572 0.8992 0.4016; 0.2306 0.8079 0.3421; 0.2576 0.3129 0.3361; 0.7407 0.2987 0.3220; 0.7446 0.7981 0.3171; 0.2763 0.7543 0.2570", "Zr": "0.5473 0.2538 0.7136; 0.9514 0.7359 0.7050; 0.4588 0.7402 0.6324; 0.0467 0.2338 0.6324; 0.5413 0.4049 0.5383; 0.9563 0.9047 0.5377; 0.0417 0.3934 0.4623; 0.4566 0.8933 0.4617; 0.9515 0.0647 0.3676; 0.5394 0.5584 0.3675; 0.0469 0.5630 0.2949; 0.4511 0.0457 0.2864"}}, "run_times": ["a crystal's r²SCAN+rVV10 relaxation in VASP, with steps from PET-MAD (12 atoms): 274 s on 16 vCPUs (AMD EPYC).", "a search of the faces with the learned potential PET-MAD, 5 runs (36 to 38 atoms): 91 to 289 s each on 16 vCPUs (AMD EPYC, Intel Xeon).", "a film's r²SCAN+rVV10 relaxation in VASP, with steps from PET-MAD, 5 runs (36 to 38 atoms): 450 to 1,826 s each on 16 vCPUs (AMD EPYC, Intel Xeon).", "relaxations with the learned potential PET-MAD, 4 runs (36 to 38 atoms): 18 to 36 s each on 8 vCPUs (AMD EPYC).", "a film's single points in VASP, in r²SCAN+rVV10, r²SCAN, PBEsol and the LDA, with Bader's charges by critic2, 2 runs (36 to 38 atoms): 609 to 678 s each on 16 vCPUs (AMD EPYC).", "a film's one-shot HSE06 single point in VASP, after one in r²SCAN+rVV10, 2 runs (36 to 38 atoms): 402 to 437 s each on 16 vCPUs (AMD EPYC).", "a film's HSE06 single point in VASP, after one in r²SCAN+rVV10, 2 runs (36 to 38 atoms): 2,737 to 2,875 s each on 32 vCPUs (AMD EPYC, Intel Xeon).", "a crystal's single points in VASP, in r²SCAN+rVV10, r²SCAN, PBEsol and the LDA, with Bader's charges by critic2 (12 atoms): 187 s on 8 vCPUs (AMD EPYC).", "a crystal's one-shot HSE06 single point in VASP, after one in r²SCAN+rVV10, 2 runs (12 atoms): 177 to 197 s each on 8 vCPUs (AMD EPYC).", "a crystal's HSE06 single point in VASP, after one in r²SCAN+rVV10 (12 atoms): 854 s on 16 vCPUs (AMD EPYC).", "a crystal's single points in VASP, in r²SCAN+rVV10, r²SCAN, PBEsol and the LDA, with Bader's charges by critic2 (12 atoms): 179 s on 16 vCPUs (AMD EPYC).", "a crystal's HSE06 single point in VASP, after one in r²SCAN+rVV10 (12 atoms): 1,148 s on 32 vCPUs (AMD EPYC).", "a molecule's r²SCAN+rVV10 relaxation in VASP, and its single points in the other functionals, 2 runs (2 to 3 atoms): 457 to 496 s each on 16 vCPUs (AMD EPYC)."]}